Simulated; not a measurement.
{"formula": "FeTiO3", "space_group": "R-3", "property": "the elastic constants, and the bulk, shear and Young's moduli, in HSE06+D3", "method": {"name": "small strains in HSE06, starting from the crystal as relaxed in HSE06+D3", "program": "dft", "run_in": "HSE06+D3", "as_run": ["The DFT code strained the relaxed crystal in HSE06+D3. Its stresses aren't corrected for its coarse k-mesh, since we make no such correction for a magnetic insulator."], "by_quantity": ["bulk modulus, elastic constant C₁₁, elastic constant C₁₂, elastic constant C₁₃, elastic constant C₃₃, elastic constant C₄₄, elastic constant C₆₆, isotropic Poisson's ratio, isotropic shear modulus, isotropic Young's modulus: HSE06+D3; near a switch in D3"], "in_general": "The crystal is relaxed in HSE06, with D3 dispersion if its ground state is in HSE06+D3 or has layers, chains or molecules, and strained slightly along each independent direction, in its magnetic order. Each cell's atoms are relaxed on a coarse k-mesh, and r²SCAN's change of stress on a fine one corrects for that, except in magnetic, correlated or nearly gapless insulators. The moduli are Hill's means at 0 K. The DFT code relaxes the crystal and each strained cell's atoms, and gives the stresses. Our own scripts combine them and fit the constants."}, "notes": ["The DFT code strained the relaxed crystal in HSE06+D3. Its stresses aren't corrected for its coarse k-mesh, since we make no such correction for a magnetic insulator."], "caution": "Some of these results are doubtful; see the notes after them.", "values": {"bulk_modulus_in_HSE06+D3_in_GPa": "197 (near a switch in D3)", "shear_modulus_in_HSE06+D3_in_GPa": "69 (near a switch in D3)", "Young's_modulus_in_HSE06+D3_in_GPa": "186 (near a switch in D3)"}, "structure": {"cell": {"a": 5.047, "c": 13.983}, "sites": [["Fe", "6c", 0, 0, 0.145], ["Ti", "6c", 0, 0, 0.3537], ["O", "18f", 0.0163, 0.3733, 0.9218]], "relaxed_in": "HSE06+D3", "starting_structure": "a measured one from the Crystallography Open Database"}, "notes_on_the_results": {"notes": ["Elastic constants in GPa (atoms relaxed under strains of about 1%, x along a and y in the plane of a and b, averaged over magnetic domains): C₁₁ = 335, C₁₂ = 181, C₁₃ = 128, C₃₃ = 262, C₄₄ = 56.4, C₁₄ = −1.1, C₁₅ = 7.8.", "A polycrystal, by Hill's mean: bulk modulus 197 GPa, shear modulus 69.2 GPa, Young's modulus 186 GPa, Poisson's ratio 0.34."], "on_the_method": {"caveats": ["D3's coefficients change steeply with this crystal's size, which may have given it a false cell, energy, modulus or magnetic order."]}}, "run_times": {"this_calculation": ["HSE06+D3 relaxation in a fixed cell for the elastic constants, 13 runs (10 atoms, 100 k-points, spin-polarised): from 17 min (3 steps) to 75 min (8 steps) on 16 vCPUs, summing to 9.3 h."]}}